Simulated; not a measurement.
{"formula": "Rb2YAcSe4", "space_group": "P2/m", "property": "refractive index and optical absorption", "method": {"name": "r²SCAN+rVV10 by independent particles, moved to HSE06's gap, without excitons, local fields, phonons or spin–orbit coupling", "program": "dft", "known_error": "In our tests on 54 crystals with direct gaps over 1.2 eV, it missed the refractive index measured below the gap by 3% on average, while Abbe numbers were about a quarter too high, and absorption near the edge was often only half the measured."}, "notes": ["The onsets share the error of HSE06's gap. In our tests on 150 semiconductors to which it gave 1 to 4 eV, HSE06 missed the measured gap by 0.3 eV on average, and was up to about 1 eV too narrow in ionic ones.", "The remaining notes are on the crystal's structure and ground state.", "The gap in r²SCAN+rVV10 is typically 20 to 30% too narrow, by our tests.", "With spin–orbit coupling a gap in r²SCAN+rVV10 is usually too narrow, so it needn't be nearer the real one than the gap without."], "caution": "Some of these results are doubtful; see the notes after them.", "values": {"refractive_index_at_long_wavelengths": 2.2, "electronic_permittivity": 4.86, "refractive_index_at_589_nm": 2.33, "refractive_index_at_589_nm_by_polarisation": {"perpendicular to the ab plane": 2.24, "along b": 2.37, "along a": 2.38}, "birefringence_at_long_wavelengths": 0.102, "birefringence_at_589_nm": 0.14, "abbe_number": 12, "onset_of_direct_absorption_at_1_per_μm_eV": 3.25, "onset_above_band_gap_eV": 0.3, "onset_of_direct_absorption_at_10_per_μm_eV": 3.56, "direct_absorption_at_589_nm_per_μm": 0, "efficiency_of_an_ideal_solar_cell_0.5_μm_thick_by_direct_absorption_percent": 2.4}, "structure": {"cell": {"a": 7.621, "b": 4.389, "c": 8.305, "beta": 107.67}, "sites": [["Rb", "1a", 0, 0, 0], ["Rb", "1e", 0.5, 0.5, 0], ["Y", "1f", 0, 0.5, 0.5], ["Ac", "1g", 0.5, 0, 0.5], ["Se", "2m", 0.2171, 0, 0.7], ["Se", "2n", 0.246, 0.5, 0.2924]], "relaxed_in": "r²SCAN+rVV10", "starting_structure": "a calculated one from the Alexandria database"}, "ground_state": {"method": "r²SCAN+rVV10", "program": "dft", "energy_above_hull_meV_per_atom": 23, "magnetic_order": "none"}, "notes_on_the_results": {"notes": ["Every transition is moved up by 0.49 eV, which makes the least direct gap 2.97 eV, as in HSE06. The band gap in HSE06 is 2.95 eV, and without phonons nothing is absorbed between the two.", "The transition across r²SCAN+rVV10's least direct gap, at Γ, is forbidden or nearly so: its Kane energy 2|p|²/m is under 0.01 eV. The first transition at that point whose mean Kane energy is 1 eV or more lies 0.58 eV higher.", "Some polarisation reaches 1 per μm at 3.19 eV, and at 3.34 eV all of them do, a spread of 0.15 eV. The first polarisation lies along b and the last nearly perpendicular to the ab plane, 90° apart.", "Up to 10 eV, the mean ε₂, smoothed by 0.1 eV, has peaks of 5.9 at 4.2 eV and 7.6 at 6.7 eV.", "Sunlight (AM1.5G) offers 2.2 mA/cm² above the band gap of 2.95 eV, of which a film 500 nm thick on a mirror, with no reflection at its front, absorbs 1.0. With only the radiative loss of a perfect absorber with that gap, a film's efficiency would be 2.4%.", "Spin–orbit coupling, which is left out, narrows the least direct gap by 0.16 eV, and may move the onsets by as much."]}, "run_times": {"this_property": ["HSE06 single point with band energies (8 atoms, 48 k-points, bands at 5 k-points): 42 s on 16 vCPUs (Intel Xeon).", "r²SCAN+rVV10 single point with independent-particle optics, 2 runs (8 atoms, 72 k-points): 48 s (1 k-point for the optics, 34 empty bands) and 8.1 min (63 empty bands, k·p interpolation between the k-points) on 4 vCPUs (Intel Xeon).", "Together these used 47 vCPU-minutes."]}}